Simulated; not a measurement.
{"formula": "Sn2O(CN2)", "space_group": "Pccn", "property": "Seebeck coefficient against doping and temperature", "of": {"carriers": "electrons"}, "method": {"name": "Boltzmann equation at a constant relaxation time, on r²SCAN's bands with spin–orbit coupling", "program": "The DFT code and BoltzTraP2 26.3.1", "known_error": "In our only tests with gaps over 1 eV in r²SCAN, on three oxides and TiCoSb, whose gaps reach 2.2 eV, it fell short of all 14 measured coefficients, typically by a third. Our checks add no k-points between the lines that a note describes, so a value can occasionally be off by several times what they show, above all where many bands cross near an edge, as in a supercell."}, "notes": ["Each mass is that of one parabolic band with as many electrons and the same conductivity or Seebeck coefficient.", "The values without an axis are for grains of all orientations side by side.", "While one sign of carrier conducts, the coefficient depends on how the relaxation time changes with energy, and not on its length. The second set of values has scattering in proportion to the density of states, which in doped crystals missed measurements by more, nearly always falling short, and sometimes had the wrong sign.", "Doping only moves the Fermi level in the static crystal's bands, which is crude at 10²¹ per cm³. Phonon drag and polarons are left out, and whether the crystal can be so doped or so heated isn't calculated.", "The remaining notes are on the crystal's structure and ground state.", "The gap in r²SCAN is typically 20 to 30% too narrow, by our tests."], "structure": {"cell": {"a": 5.46, "b": 13.506, "c": 5.561}, "sites": [["Sn", "8e", 0.0476, 0.1505, 0.4651], ["C", "4a", 0, 0, 0], ["O", "4c", 0.25, 0.25, 0.2504], ["N", "8e", 0.1231, 0.0665, 0.0874]], "relaxed_in": "r²SCAN", "starting_structure": "a calculated one from the Materials Cloud three-dimensional crystals database, as copied in the data set Massive Atomic Diversity"}, "values": {"net_doping_per_cm3": [1e+18, 1e+19, 1e+20, 1e+21], "seebeck_coefficient_microvolt_per_K": {"300 K": [-466, -271, -110, -41], "600 K": [-570, -374, -192, -80], "900 K": [-640, -443, -255, -112]}, "seebeck_coefficient_with_scattering_by_density_of_states_microvolt_per_K": {"300 K": [-412, -219, -64, 24], "600 K": [-504, -307, -128, 2], "900 K": [-561, -364, -175, -26]}, "seebeck_coefficient_by_axis_microvolt_per_K": {"a": {"300 K": [-467, -273, -112, -37], "600 K": [-572, -375, -193, -80], "900 K": [-642, -445, -256, -119]}, "b": {"300 K": [-466, -272, -110, -43], "600 K": [-570, -374, -192, -80], "900 K": [-639, -442, -253, -108]}, "c": {"300 K": [-461, -266, -104, -41], "600 K": [-568, -372, -193, -78], "900 K": [-641, -444, -256, -109]}}, "conductivity_over_relaxation_time_1e18_per_ohm_m_s": {"300 K": [0.055, 0.54, 4.9, 37], "600 K": [0.048, 0.48, 4.5, 34], "900 K": [0.042, 0.42, 4.0, 31]}, "conductivity_over_relaxation_time_by_axis_1e18_per_ohm_m_s": {"a": {"300 K": [0.059, 0.58, 5.3, 40], "600 K": [0.052, 0.52, 4.9, 37], "900 K": [0.046, 0.46, 4.4, 34]}, "b": {"300 K": [0.078, 0.77, 6.9, 52], "600 K": [0.068, 0.68, 6.4, 49], "900 K": [0.06, 0.59, 5.7, 44]}, "c": {"300 K": [0.028, 0.28, 2.3, 20], "600 K": [0.024, 0.24, 2.2, 18], "900 K": [0.021, 0.21, 2.0, 16]}}, "undoped_seebeck_coefficient_microvolt_per_K": {"900 K": -98}, "undoped_seebeck_coefficient_with_scattering_by_density_of_states_microvolt_per_K": {"900 K": 157}, "undoped_seebeck_coefficient_by_axis_microvolt_per_K": {"a": {"900 K": -162}, "b": {"900 K": -113}, "c": {"900 K": 55}}, "undoped_conductivity_over_relaxation_time_1e18_per_ohm_m_s": {"900 K": 0.00032}, "undoped_conductivity_over_relaxation_time_by_axis_1e18_per_ohm_m_s": {"a": {"900 K": 0.00033}, "b": {"900 K": 0.00045}, "c": {"900 K": 0.00018}}, "undoped_carriers_of_each_sign_per_cm3": {"900 K": 4000000000000000.0}, "fermi_level_above_the_conduction_band_bottom_eV": {"300 K": [-0.08, -0.01, 0.08, 0.32], "600 K": [-0.21, -0.09, 0.05, 0.3], "900 K": [-0.38, -0.2, 0.0, 0.26]}, "conductivity_mass_in_electron_masses": {"300 K": [0.51, 0.52, 0.58, 0.76], "600 K": [0.59, 0.59, 0.62, 0.82], "900 K": [0.67, 0.67, 0.7, 0.9]}, "seebeck_mass_in_electron_masses": {"300 K": [0.81, 0.81, 0.87, 1.4], "600 K": [0.91, 0.91, 0.97, 1.4], "900 K": [1.0, 1.0, 1.1, 1.4]}, "highest_power_factor_over_relaxation_time_1e10_W_per_m_K2_s": {"300 K": 6.2, "600 K": 22, "900 K": 40}, "doping_at_that_power_factor_per_cm3": {"300 K": 1e+21, "600 K": 1e+21, "900 K": 9e+20}, "seebeck_coefficient_at_that_power_factor_microvolt_per_K": {"300 K": -41, "600 K": -80, "900 K": -120}, "with_a_coefficient_of_at_least_100_microvolt_per_K": {"highest_power_factor_over_relaxation_time_1e10_W_per_m_K2_s": {"300 K": 5.9, "600 K": 21}, "doping_at_that_power_factor_per_cm3": {"300 K": 7e+19, "600 K": 5e+20}, "seebeck_coefficient_at_that_power_factor_microvolt_per_K": {"300 K": -127, "600 K": -101}}, "gap_of_these_bands_eV": 1.57}, "ground_state": {"method": "r²SCAN", "program": "dft", "energy_above_hull_meV_per_atom": 78, "magnetic_order": "none"}, "notes_on_the_results": {"notes": ["The bands have a gap of 1.57 eV, against a gap of 1.58 eV without spin–orbit coupling.", "The sums count the calculated bands' states within 1.2 eV of the band edges, with BoltzTraP2's limit on the Fermi function's argument (fd._FD_XMAX) set to 60. For the second set, our script finds the mean squared velocity at each energy in bins of 0.005 meV, on up to eight randomly shifted k-meshes.", "BoltzTraP2 interpolated the bands from 838 k-points that symmetry leaves distinct, and misses further points near the edges by about 1 meV. The crystal's lattice planes lie up to 13.5 Å apart, so each k-point near a band edge was put on a line of 16 across the zone, at right angles to those planes. As a check, the sums were repeated with lines of half as many, and with a Fourier series that is smoother from one line to the next, each time with other random shifts. That changes the given tables of Seebeck coefficients and conductivities by 5% or less, with a coefficient's size taken as at least 86 μV/K and at most 500.", "The undoped values hang on the gap, and the coefficient above all on the assumption that electrons and holes have the same relaxation time. At 900 K the two sets disagree even in its sign, so the bands alone don't settle it. At 900 K they hold only for a perfect crystal, since a real one's defects can outnumber so few carriers. At 300 and 600 K so few carriers cross the gap that they aren't given.", "The highest power factor is sought among the dopings of 10¹⁷ to 10²¹ per cm³ that give the coefficient the carriers' own sign, and leave the Fermi level within 0.5 eV of the gap. At 300 and 600 K it is still rising at one of those limits. At 300 and 600 K its coefficient is under 100 μV/K in size, so the carriers' own conduction of heat would leave a poor thermoelectric."]}, "run_times": {"this_property": ["r²SCAN+SOC single point with band energies, 3 runs (24 atoms, 24 k-points): from 29 s (bands at 27 k-points) to 76 s (bands at 110 k-points) on 16 vCPUs (AMD EPYC), summing to 2.9 min.", "r²SCAN+SOC single point with band energies, 4 runs (24 atoms, 24 k-points): from 79 s (bands at 160 k-points) to 5.3 min (bands at 161 k-points) on 16 vCPUs (Intel Xeon), summing to 13 min.", "BoltzTraP2, band interpolation and Boltzmann transport, 3 runs (24 atoms, 8 bands): from 16 s (444 irreducible k-points) to 30 s (838 irreducible k-points) on 4 vCPUs (AMD EPYC), summing to 70 s.", "Together these used 4.2 vCPU-hours."]}}